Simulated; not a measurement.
{"formula": "Li3TaO4", "space_group": "I4/mmm", "property": "spin–orbit splittings at the band edges", "method": {"name": "r²SCAN with spin–orbit coupling", "program": "dft", "known_error": "In our tests on 11 semiconductors with no atom heavier than tellurium, r²SCAN's split-off energies were typically 5% under the measured ones (in Carrier and Wei, arXiv:cond-mat/0403409), while its gaps are usually too narrow, and its spin splittings have had only one test against measurement (Sakano et al., arXiv:1205.3005)."}, "notes": ["The bands, and so the gap, were made self-consistent with spin–orbit coupling, with no atom moved.", "The crystal has an inversion, which with time reversal keeps every level twofold, so no band's spins are split.", "Coordinates of k are in the reciprocal axes of the conventional cell.", "The remaining notes are on the crystal's structure and ground state.", "The gap in r²SCAN is typically 20 to 30% too narrow, by our tests."], "caution": "The crystal's structure or ground state is in some doubt; see the notes after the results.", "values": {"r²SCAN_gap_without_the_coupling_eV": 2.09, "r²SCAN_gap_with_the_coupling_eV": 2.08, "valence_top_at": "near k = (0.5, 0.5, 0.17)", "conduction_bottom_at": "Γ", "valence_spin_splitting_meV": 0, "valence_spin_splitting_coefficient_α_eV_Å": 0, "conduction_spin_splitting_meV": 0, "conduction_spin_splitting_coefficient_α_eV_Å": 0}, "measured": ["Measured on Li3TaO4 (alloy, Fm-3m): band gap 4.65 eV."], "structure": {"cell": {"a": 4.089, "c": 8.518}, "sites": [["Li", "2a", 0, 0, 0], ["Li", "4d", 0, 0.5, 0.25], ["Ta", "2b", 0, 0, 0.5], ["O", "4c", 0, 0.5, 0], ["O", "4e", 0, 0, 0.2749]], "relaxed_in": "r²SCAN", "starting_structure": "a calculated one from the Materials Project"}, "ground_state": {"method": "r²SCAN", "program": "dft", "energy_above_hull_meV_per_atom": 60, "magnetic_order": "none"}, "notes_on_the_results": {"notes": ["Without the coupling, neither edge is a threefold level that lies clear of the other bands, so no split-off energy is given.", "The remaining notes are on the crystal's structure and ground state.", "The crystal lies 60 meV per atom above another structure of this formula, a measured one (COD 2202041) in space group C2/c."]}, "run_times": {"this_property": ["r²SCAN+SOC single point with band energies (8 atoms, 128 k-points, with a search for the band edges over many further k-points): 8 s on 16 vCPUs (AMD EPYC)."]}}